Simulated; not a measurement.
{"formula": "SrV6O11", "space_group": "P2_1/m", "property": "band gap and magnetic moments under pressure", "method": {"name": "r²SCAN+U (U = 1 eV on V), from cells of slightly less and more volume with the shape and atoms relaxed, at 0 K", "program": "dft", "known_error": "In our tests of r²SCAN on nine mostly stiff crystals without moments, the gap's dE/d ln V was on average 1.0 eV from the measured one and its dE/dP 7 meV per GPa, though a soft crystal's error per GPa can be many times that, and those tests say nothing of a magnet's slopes."}, "notes": ["The remaining notes are on the crystal's structure and ground state.", "The crystal's structure is within 0.1 Å of space group P6_3/mmc.", "In our tests on oxides, the gap in r²SCAN with a U missed measured ones by 0.5 eV on average, and was about as often too wide as too narrow.", "r²SCAN+U can choose the wrong magnetic order, or give one to a crystal that really has none.", "With a U, an order of the d orbitals can distort a crystal far more than it really does."], "caution": "The crystal's structure or ground state is in some doubt; see the notes after the results.", "structure": {"cell": {"a": 5.759, "b": 13.02, "c": 5.851, "beta": 119.4}, "sites": [["Sr", "2e", 0.1686, 0.25, 0.834], ["V", "2a", 0, 0, 0], ["V", "2b", 0.5, 0, 0], ["V", "2c", 0, 0, 0.5], ["V", "2e", 0.8312, 0.25, 0.1634], ["V", "4f", 0.4956, 0.6444, 0.4942], ["O", "2e", 0.1934, 0.25, 0.3507], ["O", "2e", 0.6495, 0.25, 0.3518], ["O", "2e", 0.6551, 0.25, 0.8197], ["O", "4f", 0.1505, 0.5827, 0.3234], ["O", "4f", 0.1751, 0.5914, 0.8374], ["O", "4f", 0.3285, 0.0814, 0.6762], ["O", "4f", 0.3314, 0.0804, 0.1473]], "relaxed_in": "r²SCAN+U (U = 1 eV on V)", "starting_structure": "a calculated one from the Materials Project"}, "values": {"gap_slope_with_pressure_meV_per_GPa": -14.0, "gap_slope_with_log_volume_eV": 2.72, "least_direct_gap_slope_with_log_volume_eV": 2.72, "log_moment_slope_with_log_volume": 0.27, "hydrostatic_bulk_modulus_GPa": 194}, "ground_state": {"method": "r²SCAN+U", "program": "dft", "energy_above_hull_meV_per_atom": 4, "band_gap_eV": 0.31, "magnetic_order": "ferrimagnetic"}, "notes_on_the_results": {"notes": ["With 1% less and more volume (steps of 0.01 in ln V), and the shape and atoms relaxed, in the same magnetic order, the pressure changes by +1.99 and −1.89 GPa, which is a bulk modulus of 194 GPa. Each 1% of volume changes a by 0.30%, b by 0.39% and c by 0.29%, and the angles too.", "The r²SCAN+U gap changes by −25 meV when squeezed and by +29 meV when stretched, so dE/d ln V is 2.72 eV and dE/dP is −14.0 meV per GPa.", "The gap stays direct, so the least direct gap has nearly the same slope.", "The integral of the spin density's size, which is 0.57 μB per atom, changes by −0.27% when squeezed and by +0.27% when stretched, so d ln m/d ln V is 0.27. The net moment doesn't change.", "The remaining notes are on the crystal's structure and ground state.", "The crystal's relaxation began in space group P6_3/mmc with 36 atoms in the primitive cell, and didn't keep that symmetry.", "Learned potentials relaxed some other structures of this formula and put them higher, and DFT didn't calculate them, so one may still be lower."]}, "run_times": {"this_property": ["r²SCAN+U relaxation in a fixed cell, 7 runs (36 atoms, 120 k-points, spin-polarised): from 3.5 min (1 step) to 23 min (10 steps) on 16 vCPUs, summing to 99 min.", "r²SCAN+U single point with band energies, 3 runs (36 atoms, 120 k-points, bands at 44 k-points, spin-polarised): 75 s to 2.1 min each on 16 vCPUs (AMD EPYC), summing to 4.7 min.", "Together these used 28 vCPU-hours."]}}